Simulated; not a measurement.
{"formula": "RbAs", "space_group": "P2_12_12_1", "property": "spin–orbit splittings at the band edges", "method": {"name": "r²SCAN with spin–orbit coupling", "program": "dft", "known_error": "In our tests on 11 semiconductors with no atom heavier than tellurium, r²SCAN's split-off energies were typically 5% under the measured ones (in Carrier and Wei, arXiv:cond-mat/0403409), while its gaps are usually too narrow, and its spin splittings have had only one test against measurement (Sakano et al., arXiv:1205.3005)."}, "notes": ["The bands, and so the gap, were made self-consistent with spin–orbit coupling, with no atom moved."], "caution": "The crystal's structure or ground state is in some doubt; see the notes after the results.", "structure": {"cell": {"a": 6.56, "b": 6.88, "c": 11.98}, "sites": [["Rb", "4a", 0.0959, 0.1122, 0.4153], ["Rb", "4a", 0.1723, 0.3378, 0.78], ["As", "4a", 0.0913, 0.5727, 0.5286], ["As", "4a", 0.1738, 0.1811, 0.1086]], "relaxed_in": "r²SCAN+rVV10", "starting_structure": "a measured one from the Crystallography Open Database"}, "values": {"r²SCAN_gap_without_the_coupling_eV": 0.95, "r²SCAN_gap_with_the_coupling_eV": 0.94, "valence_top_at": "Γ", "conduction_bottom_at": "Γ", "valence_spin_splitting_meV": 0, "valence_spin_splitting_coefficient_α_eV_Å": 0.21, "conduction_spin_splitting_meV": 0, "conduction_spin_splitting_coefficient_α_eV_Å": 0.09}, "ground_state": {"method": "r²SCAN+rVV10", "program": "dft", "energy_above_hull_meV_per_atom": 0, "magnetic_order": "none"}, "notes_on_the_results": {"notes": ["Without the coupling, neither edge is a threefold level that lies clear of the other bands, so no split-off energy is given.", "Spins at the valence edge: the band's two branches lie within 1 meV of each other. Near Γ they part by 2αk, with a linear coefficient α of 0.21 eV Å along [1 0 0], 0.06 along [0 1 0], and next to nothing at right angles to both. The spins keep mostly to one axis, along [1 0 0]. Their component along it makes up 93% of their squared length, with each direction of k weighted by its splitting squared. Rashba's pattern makes up 0% of the spins' squared length, with the same weights.", "Spins at the conduction edge: the band's two branches lie within 1 meV of each other. Near Γ they part by 2αk, with a linear coefficient α of 0.09 eV Å across [0 0 1] and next to nothing along it. The spins point towards the point or away from it, in a radial pattern. Their component along any one axis makes up at most 57% of their squared length, with each direction of k weighted by its splitting squared. Rashba's pattern makes up 0% of the spins' squared length, with the same weights.", "The remaining notes are on the crystal's structure and ground state.", "At its size, the gap in r²SCAN+rVV10 is typically 20 to 40% too narrow, by our tests, and can be under half the real one."]}, "run_times": {"this_property": ["r²SCAN single point, 2 runs (16 atoms): 18 s (18 k-points) and 51 s (72 k-points) on 4 vCPUs (AMD EPYC).", "r²SCAN single point with band energies (16 atoms, 48 k-points, bands at 70 k-points): 40 s on 16 vCPUs (AMD EPYC).", "r²SCAN single point with band energies (16 atoms, 48 k-points, bands at 4 k-points): 39 s on 4 vCPUs (AMD EPYC).", "r²SCAN+SOC single point with band energies (16 atoms, 36 k-points, with a search for the band edges over many further k-points): 2.6 min on 16 vCPUs (AMD EPYC).", "Together these used 60 vCPU-minutes."]}}